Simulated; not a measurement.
{"formula": "Pr2SnS5", "space_group": "Pbam", "property": "band gap", "method": {"name": "HSE06, without phonons or spin–orbit coupling", "program": "our DFT code", "known_error": "In our tests on six semiconductors with 4f electrons in the core, HSE06's gap was narrower than the measured one, mostly an edge of absorption, by 0.35 eV on average and by up to 0.6."}, "notes": ["HSE06's band edges were sought on its k-mesh, at points where the ground state's bands lie at or near their edges, and where its own levels pointed to a narrower gap. So a place that symmetry doesn't fix is usually taken from those bands, and is only rough.", "Real 4f levels can lie within the gap, and absorb light below it.", "Spin–orbit coupling, which is left out, may narrow this gap.", "Coordinates of k are in the reciprocal axes of the conventional cell.", "The remaining notes are on the crystal's structure and ground state.", "Pr is calculated as trivalent, with its 4f electrons held in the core, so their moment and levels are left out. Its PAW file is pslibrary's, regenerated with an added f projector that was set by agreement with VASP.", "The ground state's band edges weren't searched for again with spin–orbit coupling, so its gap with that may be too wide. The ground state's two gaps alone don't show whether spin–orbit coupling has inverted the bands.", "The ground state's values with spin–orbit coupling are our DFT code's without it, plus the changes that VASP finds in r²SCAN, since our DFT code can't add it with our PAW files that hold 4f electrons in the core."], "structure": {"cell": {"a": 7.935, "b": 11.381, "c": 3.97}, "sites": [["Pr", "4g", 0.0603, 0.3293, 0], ["Sn", "2b", 0, 0, 0.5], ["S", "2d", 0, 0.5, 0.5], ["S", "4g", 0.1811, 0.0776, 0], ["S", "4h", 0.1532, 0.8017, 0.5]], "relaxed_in": "r²SCAN", "starting_structure": "a measured one from the Crystallography Open Database"}, "values": {"band_gap_eV": 0.58, "gap_type": "indirect", "valence_top_at": "near k = (0, 0, 0.13)", "conduction_bottom_at": "Γ", "least_direct_gap_eV": 0.71, "least_direct_gap_at": "Γ", "band_gap_with_spin_orbit_eV": null}, "ground_state": {"method": "r²SCAN", "program": "our DFT code", "energy_above_hull_meV_per_atom": 0, "band_gap_eV": 0.16, "band_gap_with_spin_orbit_eV": 0.15, "magnetic_order_without_4f_moments": "none"}, "notes_on_the_results": {"notes": ["At their nearest, the two edges' k-points lie 0.21 Å⁻¹ apart.", "The gap with spin–orbit coupling isn't calculated, since our PAW files with 4f electrons in the core are only scalar-relativistic. The change that VASP finds in the ground state's gap can't stand in for it, since that gap is closed or may be inverted."]}, "run_times": {"this_property": ["Our DFT code, HSE06 single point with band energies, 2 runs (16 atoms, 48 k-points): 2.4 min (bands at 1 k-point) and 3.9 min (bands at 4 k-points) on 16 vCPUs (AMD EPYC)."]}}